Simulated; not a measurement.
{"series": "on several surfaces: CoCp₂ binds at X–H and loses Cp as CpH", "what_changes": "the surface", "about": "These values are gathered from the members' own records, and the series may have further members that aren't given here. A pair of members is compared in the methods that have both. The methods disagree on it if two put it in opposite orders, each by more than any stated margin, and it's otherwise too close to tell if one is within that margin. Signs are counted likewise. A percentage is null where the mean size is within the margin. Agreement between methods doesn't show that they're right.", "quantities": [{"quantity": "the barrier from the lowest earlier minimum on the surface to the saddle, in eV"}, {"quantity": "the largest rise on the whole way from the reactants to the products, any desorption included, in eV"}, {"quantity": "the saddle's energy from the gas, in eV"}, {"quantity": "the adsorption energy, in eV", "methods_and_checks": [{"for": ["Si(100)-(2×1), with one H on each dimer atom"], "about": "Plane-wave PAW DFT on slabs in the DFT code, with no zero-point terms. A learned potential proposed the structures, r²SCAN+rVV10 converged them, and any other method is a single point on those. This sort of step hasn't been checked against measurements. Where 17 of our saddles' energies from the gas were set against experiments, mostly for small molecules on silicon and metals, r²SCAN+rVV10 was off by 0.38 eV on average (70% of their mean size), and too low in 16. On the same structures the error was 0.30 eV (55%) in rev-vdW-DF2, 0.28 eV (51%) in RPBE. RPBE has no dispersion term, so can put a state that dispersion binds, as it does a large adsorbed molecule, far too high. The methods' agreement is therefore also counted without it. A value “on a cluster” is a hybrid's on the slab, corrected to the named method on a cluster that is cut from it, and so isn't independent of that hybrid's."}, {"for": ["hydroxylated monoclinic HfO₂(-111), with 2.3 terminal OH and 2.3 bridging OH per nm²", "hydroxylated α-Al₂O₃(0001), with 15.3 bridging OH per nm²"], "about": "Plane-wave PAW DFT on slabs in the DFT code, with no zero-point terms. A learned potential proposed the structures, r²SCAN+rVV10 converged them, and any other method is a single point on those. This sort of step missed our check against measurements. Against 4 measured apparent activation energies, of silanes with silica's OH and of water with Al–CH₃, with zero-point terms added, r²SCAN+rVV10 was off by 0.27 eV on average (31% of their mean size), and too low in 2. On the same structures the error was 0.26 eV (30%) in HSE06-D3(BJ), 0.28 eV (33%) in rev-vdW-DF2, 0.48 eV (56%) in RPBE. Of 5 differences over 0.3 eV between those cases, r²SCAN+rVV10 had the right sign in 3, and was off by 0.45 eV (55%) on average. One reference was measured in supercritical CO₂, and one is our slope through two measured rates. No barrier of a metal precursor, or on a nitride, was checked. As a rough test of energies, one molecule's ligand exchanges in r²SCAN+rVV10 released this share of a whole cycle's measured heat, which includes the film's condensation: 72% for Al₂O₃. RPBE has no dispersion term, so can put a state that dispersion binds, as it does a large adsorbed molecule, far too high. The methods' agreement is therefore also counted without it."}, {"for": ["α-cristobalite SiO₂(101) with 4.9 single silanols per nm²", "β-Si₃N₄(0001) with 6.0 NH₂ and 6.0 NH per nm²"], "about": "Plane-wave PAW DFT on slabs in the DFT code, with no zero-point terms. A learned potential proposed the structures, r²SCAN+rVV10 converged them, and any other method is a single point on those. This sort of step missed our check against measurements. Against 4 measured apparent activation energies, of silanes with silica's OH and of water with Al–CH₃, with zero-point terms added, r²SCAN+rVV10 was off by 0.27 eV on average (31% of their mean size), and too low in 2. On the same structures the error was 0.26 eV (30%) in HSE06-D3(BJ), 0.28 eV (33%) in rev-vdW-DF2, 0.48 eV (56%) in RPBE. Of 5 differences over 0.3 eV between those cases, r²SCAN+rVV10 had the right sign in 3, and was off by 0.45 eV (55%) on average. One reference was measured in supercritical CO₂, and one is our slope through two measured rates. No barrier of a metal precursor, or on a nitride, was checked. As a rough test of energies, one molecule's ligand exchanges in r²SCAN+rVV10 released this share of a whole cycle's measured heat, which includes the film's condensation: 72% for Al₂O₃. RPBE has no dispersion term, so can put a state that dispersion binds, as it does a large adsorbed molecule, far too high. The methods' agreement is therefore also counted without it. A value “on a cluster” is a hybrid's on the slab, corrected to the named method on a cluster that is cut from it, and so isn't independent of that hybrid's."}], "members": [{"member": "Si(100)-(2×1), with one H on each dimer atom", "note": "Its own record lists a doubt. Its largest rise ends at a product far above its lowest.", "r²SCAN+rVV10": -0.53, "HSE06-D3(BJ)": -0.6, "rev-vdW-DF2": -0.57, "RPBE": 0.27, "ωB97M-V on a cluster": -0.57}, {"member": "hydroxylated monoclinic HfO₂(-111), with 2.3 terminal OH and 2.3 bridging OH per nm²", "note": "Its own record lists a doubt. Its path starts with a bond already parted, so its barrier may be only a later part's.", "r²SCAN+rVV10": -1.02, "HSE06-D3(BJ)": -1.03, "rev-vdW-DF2": -0.82, "RPBE": 0.26}, {"member": "hydroxylated α-Al₂O₃(0001), with 15.3 bridging OH per nm²", "note": "Its own record lists a doubt.", "r²SCAN+rVV10": -0.77, "rev-vdW-DF2": -0.66, "RPBE": 0.22}, {"member": "α-cristobalite SiO₂(101) with 4.9 single silanols per nm²", "note": "Its own record lists a doubt. Its path starts with a bond already parted, so its barrier may be only a later part's.", "r²SCAN+rVV10": -0.74, "HSE06-D3(BJ)": -0.77, "rev-vdW-DF2": -0.63, "RPBE": 0.27, "ωB97M-V on a cluster": -0.76}, {"member": "β-Si₃N₄(0001) with 6.0 NH₂ and 6.0 NH per nm²", "note": "Its own record lists a doubt.", "r²SCAN+rVV10": -0.54, "HSE06-D3(BJ)": -0.57, "rev-vdW-DF2": -0.46, "RPBE": 0.3, "ωB97M-V on a cluster": -0.56}]}, {"quantity": "the reaction energy, in eV", "methods_and_checks": [{"for": ["Si(100)-(2×1), with one H on each dimer atom"], "about": "Plane-wave PAW DFT on slabs in the DFT code, with no zero-point terms. A learned potential proposed the structures, r²SCAN+rVV10 converged them, and any other method is a single point on those. This sort of step hasn't been checked against measurements. Where 17 of our saddles' energies from the gas were set against experiments, mostly for small molecules on silicon and metals, r²SCAN+rVV10 was off by 0.38 eV on average (70% of their mean size), and too low in 16. On the same structures the error was 0.30 eV (55%) in rev-vdW-DF2, 0.28 eV (51%) in RPBE. RPBE has no dispersion term, so can put a state that dispersion binds, as it does a large adsorbed molecule, far too high. The methods' agreement is therefore also counted without it. A value “on a cluster” is a hybrid's on the slab, corrected to the named method on a cluster that is cut from it, and so isn't independent of that hybrid's."}, {"for": ["hydroxylated monoclinic HfO₂(-111), with 2.3 terminal OH and 2.3 bridging OH per nm²", "hydroxylated α-Al₂O₃(0001), with 15.3 bridging OH per nm²"], "about": "Plane-wave PAW DFT on slabs in the DFT code, with no zero-point terms. A learned potential proposed the structures, r²SCAN+rVV10 converged them, and any other method is a single point on those. This sort of step missed our check against measurements. Against 4 measured apparent activation energies, of silanes with silica's OH and of water with Al–CH₃, with zero-point terms added, r²SCAN+rVV10 was off by 0.27 eV on average (31% of their mean size), and too low in 2. On the same structures the error was 0.26 eV (30%) in HSE06-D3(BJ), 0.28 eV (33%) in rev-vdW-DF2, 0.48 eV (56%) in RPBE. Of 5 differences over 0.3 eV between those cases, r²SCAN+rVV10 had the right sign in 3, and was off by 0.45 eV (55%) on average. One reference was measured in supercritical CO₂, and one is our slope through two measured rates. No barrier of a metal precursor, or on a nitride, was checked. As a rough test of energies, one molecule's ligand exchanges in r²SCAN+rVV10 released this share of a whole cycle's measured heat, which includes the film's condensation: 72% for Al₂O₃. RPBE has no dispersion term, so can put a state that dispersion binds, as it does a large adsorbed molecule, far too high. The methods' agreement is therefore also counted without it."}, {"for": ["α-cristobalite SiO₂(101) with 4.9 single silanols per nm²", "β-Si₃N₄(0001) with 6.0 NH₂ and 6.0 NH per nm²"], "about": "Plane-wave PAW DFT on slabs in the DFT code, with no zero-point terms. A learned potential proposed the structures, r²SCAN+rVV10 converged them, and any other method is a single point on those. This sort of step missed our check against measurements. Against 4 measured apparent activation energies, of silanes with silica's OH and of water with Al–CH₃, with zero-point terms added, r²SCAN+rVV10 was off by 0.27 eV on average (31% of their mean size), and too low in 2. On the same structures the error was 0.26 eV (30%) in HSE06-D3(BJ), 0.28 eV (33%) in rev-vdW-DF2, 0.48 eV (56%) in RPBE. Of 5 differences over 0.3 eV between those cases, r²SCAN+rVV10 had the right sign in 3, and was off by 0.45 eV (55%) on average. One reference was measured in supercritical CO₂, and one is our slope through two measured rates. No barrier of a metal precursor, or on a nitride, was checked. As a rough test of energies, one molecule's ligand exchanges in r²SCAN+rVV10 released this share of a whole cycle's measured heat, which includes the film's condensation: 72% for Al₂O₃. RPBE has no dispersion term, so can put a state that dispersion binds, as it does a large adsorbed molecule, far too high. The methods' agreement is therefore also counted without it. A value “on a cluster” is a hybrid's on the slab, corrected to the named method on a cluster that is cut from it, and so isn't independent of that hybrid's."}], "members": [{"member": "Si(100)-(2×1), with one H on each dimer atom", "note": "Its own record lists a doubt. In HSE06-D3(BJ) another of its products lies lower. Its largest rise ends at a product far above its lowest.", "r²SCAN+rVV10": 0.48, "HSE06-D3(BJ)": 0.56, "rev-vdW-DF2": 0.34, "RPBE": 0.82}, {"member": "hydroxylated monoclinic HfO₂(-111), with 2.3 terminal OH and 2.3 bridging OH per nm²", "note": "Its own record lists a doubt. In HSE06-D3(BJ) another of its products lies lower. Its path starts with a bond already parted, so its barrier may be only a later part's.", "r²SCAN+rVV10": -0.06, "HSE06-D3(BJ)": -0.17, "rev-vdW-DF2": 0.11, "RPBE": 0.78}, {"member": "hydroxylated α-Al₂O₃(0001), with 15.3 bridging OH per nm²", "note": "Its own record lists a doubt.", "r²SCAN+rVV10": 0.38, "HSE06-D3(BJ)": -0.25, "rev-vdW-DF2": 1.07, "RPBE": 1.18}, {"member": "α-cristobalite SiO₂(101) with 4.9 single silanols per nm²", "note": "Its own record lists a doubt. Its path starts with a bond already parted, so its barrier may be only a later part's.", "r²SCAN+rVV10": 0.54, "HSE06-D3(BJ)": -0.01, "rev-vdW-DF2": 1.16, "RPBE": 1.13}, {"member": "β-Si₃N₄(0001) with 6.0 NH₂ and 6.0 NH per nm²", "note": "Its own record lists a doubt. In RPBE another of its products lies lower.", "r²SCAN+rVV10": 0.93, "HSE06-D3(BJ)": 0.26, "rev-vdW-DF2": 1.54, "RPBE": 1.83}], "agreement": {"margin": 0.03, "all methods but RPBE": {"on_each_member's_sign": {"agree": 2, "disagree": 2, "too_close_to_tell": 1}, "on_each_pair's_order": {"agree": 6, "disagree": 4}}, "all methods": {"on_each_member's_sign": {"agree": 2, "disagree": 2, "too_close_to_tell": 1}, "on_each_pair's_order": {"agree": 5, "disagree": 5}}, "HSE06-D3(BJ) against r²SCAN+rVV10": {"on_each_member's_sign": {"agree": 3, "disagree": 1, "too_close_to_tell": 1}, "on_each_pair's_order": {"agree": 7, "disagree": 3}, "mean_difference": -0.376, "mean_absolute_difference_as_percent_of_the_mean_size": 85.4, "mean_absolute_difference_in_changes_between_members_as_percent_of_their_mean_size": 94.4}, "rev-vdW-DF2 against r²SCAN+rVV10": {"on_each_member's_sign": {"agree": 4, "disagree": 1}, "on_each_pair's_order": {"agree": 9, "disagree": 1}, "mean_difference": 0.39, "mean_absolute_difference_as_percent_of_the_mean_size": 93.3, "mean_absolute_difference_in_changes_between_members_as_percent_of_their_mean_size": 98.6}, "RPBE against r²SCAN+rVV10": {"on_each_member's_sign": {"agree": 4, "disagree": 1}, "on_each_pair's_order": {"agree": 8, "disagree": 2}, "mean_difference": 0.694, "mean_absolute_difference_as_percent_of_the_mean_size": 145.2, "mean_absolute_difference_in_changes_between_members_as_percent_of_their_mean_size": 64.0}}}]}